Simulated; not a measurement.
{"formula": "Bi2Sn3Se6", "space_group": "R-3m", "property": "Seebeck coefficient against doping and temperature", "of": {"carriers": "holes"}, "method": {"name": "Boltzmann equation at a constant relaxation time, on HSE06's bands with spin–orbit coupling, as our own script fitted them to its levels and r²SCAN's", "program": "The DFT code and BoltzTraP2 26.3.1", "known_error": "In our tests on five undoped semimetals at 300 K, it had the wrong sign in two, and missed the measured coefficients by 8 to 79 μV/K, while it gave another, Fe₂VAl, a false gap of about 1 eV. In later tests with the DFT code on ScAs and WSi₂, whose bands overlap by over 1 eV, it had the right signs, and missed their small coefficients by up to 7 μV/K. In our tests on 16 doped crystals with gaps under 1 eV in r²SCAN, it missed 66 measured coefficients by 20 μV/K in the median, and nine in ten by under 70. Our checks add no k-points between the lines that a note describes, so a value can occasionally be off by several times what they show, above all where many bands cross near an edge, as in a supercell."}, "notes": ["Each mass is that of one parabolic band with as many holes and the same conductivity or Seebeck coefficient. Those are of the holes alone, and count the undoped crystal's own among them.", "The values without an axis are for grains of all orientations side by side.", "While one sign of carrier conducts, the coefficient depends on how the relaxation time changes with energy, and not on its length. The second set of values has scattering in proportion to the density of states, which in doped crystals missed measurements by more, nearly always falling short, and sometimes had the wrong sign.", "The highest power factor is sought among the dopings of 10¹⁷ to 10²¹ per cm³ that give the coefficient the carriers' own sign, and leave the Fermi level within 0.5 eV of the gap.", "Doping only moves the Fermi level in the static crystal's bands, which is crude at 10²¹ per cm³. Phonon drag and polarons are left out, and whether the crystal can be so doped or so heated isn't calculated.", "The remaining notes are on the crystal's structure and ground state.", "Without spin–orbit coupling, the gap in r²SCAN+rVV10 of a compound of Pb, Bi or Po can be far wider than the real one, as it is in PbTe and Bi₂Te₃.", "With spin–orbit coupling a gap in r²SCAN+rVV10 is usually too narrow, so it needn't be nearer the real one than the gap without."], "caution": "Some of these results are doubtful; see the notes after them.", "values": {"net_doping_per_cm3": [1e+18, 1e+19, 1e+20, 1e+21], "seebeck_coefficient_microvolt_per_K": {"300 K": [163, 272, 150, 31], "600 K": [124, 164, 208, 66], "900 K": [99, 113, 186, 93]}, "seebeck_coefficient_with_scattering_by_density_of_states_microvolt_per_K": {"300 K": [-81, 57, 59, 14], "600 K": [-51, -40, 59, 35], "900 K": [-63, -59, -7, 48]}, "seebeck_coefficient_by_axis_microvolt_per_K": {"a": {"300 K": [124, 280, 168, 40], "600 K": [87, 135, 220, 77], "900 K": [67, 84, 181, 102]}, "c": {"300 K": [226, 261, 122, 1], "600 K": [226, 233, 183, 30], "900 K": [223, 223, 199, 58]}}, "conductivity_over_relaxation_time_1e18_per_ohm_m_s": {"300 K": [0.5, 1.1, 8.9, 48], "600 K": [2.4, 2.6, 7.3, 45], "900 K": [5.1, 5.2, 7.8, 40]}, "conductivity_over_relaxation_time_by_axis_1e18_per_ohm_m_s": {"a": {"300 K": [0.47, 0.97, 8.2, 56], "600 K": [2.6, 2.8, 7.4, 52], "900 K": [6.1, 6.2, 8.7, 48]}, "c": {"300 K": [0.58, 1.5, 10, 32], "600 K": [1.9, 2.3, 7.2, 29], "900 K": [3.1, 3.3, 6.1, 26]}}, "undoped_seebeck_coefficient_microvolt_per_K": {"300 K": 118, "600 K": 119, "900 K": 97}, "undoped_seebeck_coefficient_with_scattering_by_density_of_states_microvolt_per_K": {"300 K": -89, "600 K": -52, "900 K": -64}, "undoped_seebeck_coefficient_by_axis_microvolt_per_K": {"a": {"300 K": 73, "600 K": 81, "900 K": 65}, "c": {"300 K": 194, "600 K": 225, "900 K": 223}}, "undoped_conductivity_over_relaxation_time_1e18_per_ohm_m_s": {"300 K": 0.48, "600 K": 2.4, "900 K": 5.1}, "undoped_conductivity_over_relaxation_time_by_axis_1e18_per_ohm_m_s": {"a": {"300 K": 0.45, "600 K": 2.6, "900 K": 6.1}, "c": {"300 K": 0.52, "600 K": 1.9, "900 K": 3.1}}, "undoped_carriers_of_each_sign_per_cm3": {"300 K": 2.5e+18, "600 K": 1.9e+19, "900 K": 5e+19}, "fermi_level_below_the_valence_band_top_eV": {"300 K": [-0.05, -0.02, 0.06, 0.22], "600 K": [-0.08, -0.07, 0.01, 0.21], "900 K": [-0.11, -0.1, -0.04, 0.19]}, "conductivity_mass_in_electron_masses": {"300 K": [0.27, 0.27, 0.32, 0.59], "600 K": [0.38, 0.38, 0.41, 0.63], "900 K": [0.49, 0.49, 0.51, 0.7]}, "seebeck_mass_in_electron_masses": {"300 K": [1.1, 1.1, 1.3, 1.0], "600 K": [1.3, 1.3, 1.3, 1.1], "900 K": [1.3, 1.3, 1.3, 1.1]}, "highest_power_factor_over_relaxation_time_1e10_W_per_m_K2_s": {"300 K": 21, "600 K": 38, "900 K": 47}, "doping_at_that_power_factor_per_cm3": {"300 K": 1e+20, "600 K": 2e+20, "900 K": 4e+20}, "seebeck_coefficient_at_that_power_factor_microvolt_per_K": {"300 K": 133, "600 K": 157, "900 K": 150}, "gap_of_these_bands_eV": 0.06}, "structure": {"cell": {"a": 4.19, "c": 60.455}, "sites": [["Bi", "6c", 0, 0, 0.4522], ["Sn", "3a", 0, 0, 0], ["Sn", "6c", 0, 0, 0.2751], ["Se", "6c", 0, 0, 0.0867], ["Se", "6c", 0, 0, 0.1894], ["Se", "6c", 0, 0, 0.3623]], "relaxed_in": "r²SCAN+rVV10", "starting_structure": "a calculated one, made by putting other elements into a structure from the Materials Project or the Crystallography Open Database and relaxing it with the learned potential PET-OMat"}, "ground_state": {"method": "r²SCAN+rVV10", "program": "dft", "energy_above_hull_meV_per_atom": 22, "magnetic_order": "none"}, "notes_on_the_results": {"notes": ["The bands are r²SCAN's, corrected by a fit to HSE06's own levels at 34 k-points. Near the edges the fit misses a point that is left out of it by about 5 meV, on average.", "The bands have a gap of 0.06 eV, against an overlap of 0.03 eV in r²SCAN with spin–orbit coupling. A narrow gap or an overlap can change much with the method, and these results with it. HSE06 was made self-consistent on a thin k-mesh, which can widen a narrow gap by about 0.05 eV.", "The sums count the calculated bands' states within 1.2 eV of the band edges, with BoltzTraP2's limit on the Fermi function's argument (fd._FD_XMAX) set to 60. For the second set, our script finds the mean squared velocity at each energy in bins of 0.005 meV, on up to eight randomly shifted k-meshes.", "BoltzTraP2 interpolated the bands from 1,481 k-points that symmetry leaves distinct, and misses further points near the edges by about 1 meV. The crystal's lattice planes lie up to 20.2 Å apart, so each k-point near a band edge was put on a line of 16 across the zone, at right angles to those planes. As a check, the sums were repeated with lines of half as many, and with a Fourier series that is smoother from one line to the next, and on a coarser mesh of the interpolated bands, each time with other random shifts. That changes the given tables of Seebeck coefficients and conductivities by 3% or less, with a coefficient's size taken as at least 86 μV/K and at most 500.", "The undoped crystal's own electrons and holes change the coefficient by 10 μV/K or more up to 10¹⁹ per cm³ at 300 K, up to 10²⁰ at 600 K and up to 10²⁰ at 900 K, and the second set's often at heavier doping and lower temperature too. Those values hang on the gap, and on giving electrons and holes the same relaxation time.", "The undoped values hang on the gap, and the coefficient above all on the assumption that electrons and holes have the same relaxation time. At 300, 600 and 900 K the two sets disagree even in its sign, so the bands alone don't settle it."]}, "run_times": {"this_property": ["r²SCAN single point, 2 runs (11 atoms): 10 s (49 k-points) and 15 s (169 k-points) on 4 vCPUs (AMD EPYC).", "r²SCAN single point with band energies (11 atoms, 100 k-points, bands at 56 k-points): 9 s on 16 vCPUs (AMD EPYC).", "r²SCAN single point with band energies, 3 runs (11 atoms, 100 k-points): from 19 s to 20 s (both of those: bands at 31 k-points) on 4 vCPUs (AMD EPYC), summing to 59 s.", "r²SCAN+SOC single point with band energies, 9 runs (11 atoms, 100 k-points): from 14 s (bands at 4 k-points) to 38 s (bands at 71 k-points) on 16 vCPUs (AMD EPYC), summing to 3.3 min.", "Gaussian-process model of a hybrid's correction to the bands, 3 runs: 1 s each on 4 vCPUs (AMD EPYC), summing to 3 s.", "HSE06+SOC single point with band energies, 3 runs (11 atoms, 16 k-points, light settings): from 91 s (bands at 9 k-points) to 1.9 min (bands at 12 k-points) on 32 vCPUs (AMD EPYC), summing to 5.0 min.", "r²SCAN+SOC single point with band energies, 15 runs (11 atoms, 100 k-points): from 33 s to 97 s (both of those: bands at 85 k-points) on 16 vCPUs (Intel Xeon), summing to 14 min.", "BoltzTraP2, band interpolation and Boltzmann transport, 4 runs (11 atoms, 7 bands): from 43 s (749 irreducible k-points) to 75 s (1,481 irreducible k-points) on 4 vCPUs, summing to 3.9 min.", "Together these used 7.8 vCPU-hours."]}}